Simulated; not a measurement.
{"step": "SiCl4* → SiCl3* + Cl*", "covered_by": "Cl*, 6 in the cell, or 4.4 a nm²", "face": "Mo₃Si(110)", "about": "Part of a network of reactions for the thermal atomic layer deposition of Mo3Si on itself. The slab was cut from the crystal at rev-vdW-DF2's lattice (a = 4.891 Å), and is 6.7 Å thick, with its lowest 44% of atoms held and Si outermost. In rev-vdW-DF2 it had the lowest surface energy of 15 endings of 5 low-index faces that aren't polar, each in its smallest cell, at chemical potentials midway between those of the film's equilibria with its two neighbouring solids. In rev-vdW-DF2's tests of this slab with Cl, CO and an adatom, a finer k-mesh than the energies' moved an energy of adsorption by up to 0.008 eV (0.5%), a wider cell (where the site was the same) by 0.005 eV (0.3%), and more held layers by 0.05 eV (3.1%), where the percentages are of those energies' mean size.", "method": "Plane-wave PAW DFT in our DFT code. rev-vdW-DF2 made the structures and vibrations, from starts that learned potentials proposed, and r²SCAN+rVV10, optB88-vdW and RPBE are single points on those structures. optB88-vdW is close kin to rev-vdW-DF2, so their agreement shows little. RPBE has no dispersion, so it binds large fragments too weakly, to the slab and to each other. A star marks what is adsorbed. Energies are electronic, with no zero-point energy unless they say so. PET-MAD ran with D3 dispersion. The slab is Mo48Si24, with its lowest 32 atoms held, in a cell of 1.35 nm² by 25 Å, with a dipole correction. Its k-mesh is 2×2 shifted for structures and 3×3 shifted for energies, which are extrapolated from a Gaussian smearing of 0.2 eV. Each energy had a search for lower electronic states. rev-vdW-DF2's also tested for a magnet, and the other methods have spin only where it found one. In a bond or a structure the slab's atoms are marked (s) and the layer's (l), and z is from the slab's highest atom under the layer alone. Atoms count as bonded within 1.22 times the sum of their covalent radii plus 0.1 Å, and hollows of different stacking aren't told apart. Wavenumbers are with the slab held still, so by the reduced mass the stretch of a bond to one of its atoms is too low, by up to about half where that atom is much the lighter. The layer is held still too, so the stretch of a heavy atom's bond to one of its light atoms can be several times too low. The layer's copies are spectators, and whatever the equation names is added to them. Every structure has that same count, which stay whole on the slab but are arranged anew, and its energy is taken against the layer alone, as its own search arranged it, which needn't be the lowest way. What is added can squeeze the spectators into the rest of a small cell, which can cost more than on a wide face at this coverage. Only a metal atom that is added, bare or in a complex, may bond to spectators, and not if one of its ligands is their like. Any other bond to one counts as another species, and so as another step. Whether such a layer would form, or last at a process's temperature, isn't tested here. Each reactant and product is at its lowest found, in a cell of its own with the whole layer. But SiCl4* was sought by landing the free molecule, so a lower form may lie behind a barrier. A path may pass through such a form, and the values still count from the given one.", "the_layer_alone_in_rev-vdW-DF2": {"copies_by_their_bonds": {"Cl to 1 Mo and 1 Si": 6}}, "search": "The learned potential PET-MAD began 18 scans and 40 guesses with the bonds half made, tried tops in 80 further arrangements of the spectators, and refined the lowest. DFT tried 3 of its lowest paths, and a lower one may exist. Moves between sites, of the spectators too, are taken to be faster than the step.", "known_errors": ["Against 15 barriers of small molecules on Ru, Rh, Ir and NiAl, derived from measurements (three are those of functionals that match molecular beams, one of them RPBE), the mean absolute error was 0.41 eV (46% of the mean size) in rev-vdW-DF2, 0.50 (55%) in r²SCAN+rVV10, 0.35 (39%) in optB88-vdW and 0.16 (18%) in RPBE. On average rev-vdW-DF2 put the 7 from the gas 0.56 eV (77%) too low, the 5 splittings on the surface 0.29 eV (31%) too low and the 3 recombinations 0.28 eV (22%) too high. In rev-vdW-DF2, 29 differences between them of over 0.2 eV (0.87 on average) were 58% off, and 86% had the right sign. So rev-vdW-DF2 missed our pass mark (0.2 eV and 25%, with differences under 50% off and 85% right in sign). RPBE met it. Trends between faces are barely tested. No measured case had a halogen, a precursor or a large ligand, or was on Mo or a silicide.", "That check is of clean faces. Among spectators only two values were checked, water's binding among O on Ru and CO's barrier to burning among O on Rh (with 0.44 of a layer, against the measured 0.5), and the mean absolute error was 0.18 eV (20% of the mean size) in rev-vdW-DF2, 0.33 (37%) in r²SCAN+rVV10, 0.18 (21%) in optB88-vdW and 0.27 (30%) in RPBE. These are too few for a pass.", "A lower arrangement may exist. A fragment that is no step's reactant has seldom had such a start.", "Of 161 random states and tops on covered faces, a search twice as long from another seed found one lower by over 0.1 eV for 29 (18%), by 1.12 eV at most, and only a higher one for 25. It found one for 1 of the 2 that had none.", "In 14 random cases with no spin in the narrower cells, VASP's r²SCAN+rVV10 gave the saddles' heights over their two ends within 0.008 eV of this program's on average (1.0% of their mean size), and 0.04 eV at worst."], "outcome": "The top is a saddle that was converged on DFT's forces, with a negative curvature along its mode. DFT relaxations from its two sides gave the structures before and after it. Those could stop at 0.05 eV/Å, so either may be a shelf and no true minimum. It's the highest point of a path of several stages, not all of which DFT followed. The reactants are still whole on both sides of this saddle, so it only changes how they're bound. A further search went on from there towards the products, and its top lies 0.88 eV lower in rev-vdW-DF2.", "top_above_the_reactants_eV": {"covered": {"rev-vdW-DF2": 0.24, "r²SCAN+rVV10": 0.31, "optB88-vdW": 0.29, "RPBE": 0.58, "range": "0.34 eV, 96% of their mean size (0.07 eV without RPBE)"}, "clean": {"rev-vdW-DF2": 0.26, "r²SCAN+rVV10": 0.35, "optB88-vdW": 0.33, "RPBE": 0.62}}, "top_above_the_free_molecule_eV": {"covered": {"rev-vdW-DF2": -0.27, "r²SCAN+rVV10": -0.27, "optB88-vdW": -0.36, "RPBE": 1.09, "range": "1.45 eV, 291% of their mean size (0.09 eV without RPBE)", "signs": "differ, but only by RPBE's"}, "clean": {"rev-vdW-DF2": -0.17, "r²SCAN+rVV10": -0.12, "optB88-vdW": -0.21, "RPBE": 0.92}}, "top_above_the_products_eV": {"covered": {"rev-vdW-DF2": 1.57, "r²SCAN+rVV10": 1.55, "optB88-vdW": 1.56, "RPBE": 1.4, "range": "0.17 eV, 11% of their mean size (0.02 eV without RPBE)"}, "clean": {"rev-vdW-DF2": 1.47, "r²SCAN+rVV10": 1.39, "optB88-vdW": 1.47, "RPBE": 1.41}}, "reaction_energy_eV": {"covered": {"rev-vdW-DF2": -1.33, "r²SCAN+rVV10": -1.24, "optB88-vdW": -1.27, "RPBE": -0.82, "range": "0.51 eV, 44% of their mean size (0.09 eV without RPBE)", "signs": "agree"}, "clean": {"rev-vdW-DF2": -1.21, "r²SCAN+rVV10": -1.04, "optB88-vdW": -1.14, "RPBE": -0.78}}, "rise_of_the_top_from_the_clean_face_eV": {"rev-vdW-DF2": -0.1, "r²SCAN+rVV10": -0.15, "optB88-vdW": -0.15, "RPBE": 0.17, "range": "0.32 eV, 225% of their mean size (0.05 eV without RPBE)", "signs": "differ, but only by RPBE's"}, "rates": {"about": "By transition-state theory, at kT/h over the highest in free energy of the top and the two sides, with no tunnelling, diffusion or count of equivalent paths. Where two fragments meet, a constant is per site, and is to be multiplied by both coverages. The adsorbate's atoms vibrate harmonically on a rigid slab, with imaginary modes and those under 50 cm⁻¹ raised to that, which understates the entropy of what is loosely bound. They leave out the layer's own vibrations and the entropy of its arrangements.", "°C": [200, 300, 400], "forward": {"rev-vdW-DF2_zero_point_change_to_the_top_eV": -0.02, "rev-vdW-DF2_prefactor_over_the_top_at_300_°C_per_s": "6.5e+11", "log10_rate_constant_per_s": {"rev-vdW-DF2": [9.4, 9.9, 10.2], "r²SCAN+rVV10": [8.7, 9.2, 9.6], "optB88-vdW": [8.9, 9.5, 9.8], "RPBE": [5.8, 6.9, 7.6], "range": [3.6, 3.0, 2.6], "range_without_RPBE": [0.7, 0.7, 0.6]}}, "backward": {"rev-vdW-DF2_zero_point_change_to_the_top_eV": 0.0, "rev-vdW-DF2_prefactor_over_the_top_at_300_°C_per_s": "2.5e+12", "log10_rate_constant_per_s": {"rev-vdW-DF2": [-4.4, -1.5, 0.6], "r²SCAN+rVV10": [-4.2, -1.3, 0.7], "optB88-vdW": [-4.3, -1.3, 0.7], "RPBE": [-2.6, 0.0, 1.9], "range": [1.8, 1.5, 1.3], "range_without_RPBE": [0.2, 0.2, 0.1]}}, "from_the_gas": {"about": "Of an ideal gas that is trapped at every collision, and then either leaves or takes this step, on 15 sites a nm². It assumes a free way to where the path begins, which may be a ready hole in the layer, so the real chance may be orders of magnitude lower.", "collisions_per_site_and_s_at_10_Pa": [6200.0, 5600.0, 5200.0], "log10_chance_per_collision_if_the_way_in_is_free": {"rev-vdW-DF2": [-1.5, -1.8, -2.0], "r²SCAN+rVV10": [-1.5, -1.8, -2.0], "optB88-vdW": [-0.6, -1.0, -1.3], "RPBE": [-16.0, -13.8, -12.2], "range": [15.4, 12.8, 10.9], "range_without_RPBE": [0.9, 0.8, 0.7]}}}, "in_rev-vdW-DF2": {"apart": {"SiCl4*": "Cl to 1 Mo", "Cl*": "Cl to 1 Mo", "SiCl3*": "Si to 1 Mo; Cl to 1 Mo"}, "along_the_path": {"before": {"eV_against_the_top_on_the_structures_mesh": -0.24, "parting_Si2–Cl5_Å": 2.04, "bonded": "no bond to the slab"}, "top": {"eV_against_the_top_on_the_structures_mesh": 0.0, "parting_Si2–Cl5_Å": 2.14, "bonded": "Cl to 1 Mo (×2)"}, "after": {"eV_against_the_top_on_the_structures_mesh": -0.29, "parting_Si2–Cl5_Å": 2.33, "bonded": "Si to 1 Si; Cl to 1 Mo (×2)"}}, "at_the_top": {"bonds_to_the_slab_Å": {"Cl3–Mo(s)": [2.66], "Cl5–Mo(s)": [2.58]}, "own_bonds_Å": {"Cl1–Si2": 2.05, "Si2–Cl3": 2.13, "Si2–Cl4": 2.07, "Si2–Cl5": 2.14}, "bader_charge_e": -0.2, "bader_charges_e": {"Cl1": -0.69, "Si2": 2.58, "Cl3": -0.69, "Cl4": -0.7, "Cl5": -0.69}, "work_function_eV": {"the_layer_alone": 5.11, "with_it": 4.98}, "wavenumbers_cm-1": "100i 44 61 69 83 101 115 145 179 210 224 284 460 488 547", "to_the_nearest_spectators_Å": ["Cl5–Cl(l) 3.35", "Cl1–Cl(l) 3.35", "Cl5–Cl(l) 3.66"], "structure_Å": "Cl1 0.00 0.00 3.25; Si2 -1.96 -0.44 2.84; Cl3 -2.44 -2.43 2.22; Cl4 -2.81 -0.51 4.72; Cl5 -3.22 1.07 2.00; Mo(s) -2.48 -2.35 -0.44; Mo(s) -3.32 0.75 -0.56; Cl(l) -6.01 -0.76 1.70; Cl(l) 1.96 -2.20 1.66; Cl(l) -6.10 3.32 1.77"}}, "notes": ["SiCl4* is bound differently on the clean face (no bond to the slab), so the two faces' values are of unlike states.", "On the clean face, the reactants are still whole on both sides of the saddle, so it only changes how they're bound.", "In RPBE the reactant lies above the free molecule at this structure, so barriers and rates from that state mean little there."], "doubts": ["The barrier to getting through the layer from the gas has no estimate here, and may be what limits this step."], "run_times": ["a search for a fragment's layers with the learned potential PET-MAD (92 atoms): 3,029 s on 16 vCPUs (AMD EPYC).", "anneals by molecular dynamics, and relaxations with a learned potential, and not DFT (78 atoms): 100 s on one shared H100.", "relaxations with a learned potential, and not DFT (78 atoms): 1 s on one shared H100.", "rev-vdW-DF2 relaxation of a slab in our DFT code, 5 runs (78 atoms): 52 to 77 s each on 16 vCPUs (AMD EPYC).", "rev-vdW-DF2 single point on a slab in our DFT code, with a search for lower electronic states, 4 runs (78 to 83 atoms): 35 to 1,051 s each on 16 vCPUs (AMD EPYC, Intel Xeon).", "a search for a fragment's poses with the learned potential PET-MAD (77 atoms): 465 s on 16 vCPUs (AMD EPYC).", "a search for a step's saddles with the learned potential PET-MAD, 3 runs (77 to 83 atoms): 1,714 to 2,876 s each on 16 vCPUs (AMD EPYC).", "a search for a fragment's poses among spectators with the learned potential PET-MAD (83 atoms): 175 s on 16 vCPUs (Intel Xeon).", "rev-vdW-DF2 search for a saddle and its ends in our DFT code, with the learned potential PET-MAD choosing the steps, 2 runs (83 atoms): 655 to 857 s each on 16 vCPUs (AMD EPYC, Intel Xeon).", "r²SCAN+rVV10 single point on a slab in our DFT code, with a search for lower electronic states, 2 runs (78 to 83 atoms): 153 to 278 s each on 16 vCPUs (AMD EPYC, Intel Xeon).", "optB88-vdW single point on a slab in our DFT code, with a search for lower electronic states, 2 runs (78 to 83 atoms): 55 to 114 s each on 16 vCPUs (AMD EPYC, Intel Xeon).", "RPBE single point on a slab in our DFT code, with a search for lower electronic states, 2 runs (78 to 83 atoms): 29 to 57 s each on 16 vCPUs (AMD EPYC, Intel Xeon).", "rev-vdW-DF2 force constants of an adsorbate by finite differences in our DFT code (83 atoms): 698 s on 16 vCPUs (AMD EPYC)."]}